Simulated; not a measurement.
{"formula": "BeSiAsP", "space_group": "I2_12_12_1", "property": "self-trapping of a carrier as a small polaron", "of": {"carrier": "hole"}, "method": {"name": "r²SCAN supercell at one k-point, searched from several distortions in PBEsol, with the carrier's self-interaction avoided by taking its energy from an orbital of the distorted, neutral cell and its forces from a run with a twentieth of it", "program": "VASP 6.6.1, with our DFT code for the permittivities", "known_error": "In 34 cases in oxides and halides, of which only three were free holes, it agreed with measurement on whether a carrier traps itself."}, "notes": ["A starting distortion around a single atom was calculated for As and P, and for no other element.", "The remaining notes are on the crystal's structure and ground state.", "The gap in r²SCAN is typically 20 to 30% too narrow, by our tests."], "caution": "Some of these results are doubtful; see the notes after them.", "values": {"trapping_energy_eV": 0.0}, "structure": {"cell": {"a": 5.221, "b": 5.233, "c": 10.416}, "sites": [["Be", "4c", 0, 0.25, 0.119], ["Si", "4c", 0, 0.25, 0.6213], ["As", "4a", 0.7692, 0, 0.25], ["P", "4b", 0.25, 0.0107, 0]], "relaxed_in": "r²SCAN", "starting_structure": "a calculated one from the Open Quantum Materials Database"}, "ground_state": {"method": "r²SCAN", "program": "our DFT code", "energy_above_hull_meV_per_atom": 8, "magnetic_order": "none"}, "notes_on_the_results": {"notes": ["The supercell has 48 atoms, and its images lie 9.8 Å apart. In that cell, at one mean-value k-point, away from Γ, VASP relaxed two starting distortions with PBEsol, in which none bound the hole, and then the likeliest of them with r²SCAN. In r²SCAN, at that k-point, the undistorted cell's highest filled orbital is 45% on As, 36% on P, 11% on Be and 8% on Si, counting only what lies within spheres about the atoms.", "No self-trapped hole was found. From the likeliest starting structure it spread too far to count as localised in both functionals, even when the forces that it exerts on the atoms were artificially increased. So the trapping energy is given as 0. A large polaron, wider than the cell, isn't ruled out.", "Another form of this crystal is 5 meV per atom lower, so this one may be unstable to a distortion that this supercell can't hold."]}, "run_times": {"this_property": ["Our DFT code, r²SCAN single point (8 atoms, 72 k-points): 6 s on 4 vCPUs (AMD EPYC).", "Our DFT code, r²SCAN DFPT Γ-point phonons, permittivity and Born charges with their ground state (8 atoms, 144 k-points, 9×9×9 k-mesh for the density and further k-points of its own for the field's response): 36 s on 16 vCPUs (AMD EPYC)."]}}